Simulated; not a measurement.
{"formula": "GaAlAs2", "space_group": "I-42d", "property": "point defect", "of": {"defect": "O on As's site"}, "method": {"name": "r²SCAN supercell at one k-point, searched from several starting structures in PBEsol, corrected for its size, and set against HSE06's band edges", "program": "VASP 6.6.1, with our DFT code for the band edges and the permittivity, and pydefect 0.10.1 for the correction"}, "notes": ["O₂ is taken as no richer than at 1000 K and 1 bar, and all else is at 0 K.", "The remaining notes are on the crystal's structure and ground state.", "The gap in r²SCAN is typically 20 to 30% too narrow, by our tests."], "caution": "Some of these results are doubtful; see the notes after them.", "values": {"host_band_gap_eV": 2.08, "stable_charges": [1, -1, -2], "transition_levels": [{"charges": "+1/-1", "above_valence_band_eV": 1.1, "below_conduction_band_eV": 0.97}, {"charges": "-1/-2", "above_valence_band_eV": 1.98, "below_conduction_band_eV": 0.1}], "formation_energy_with_fermi_level_at_valence_band_top_eV": {"+1": 1.89, "0": 3.16, "-1": 4.1, "-2": 6.08, "-3": 8.35}, "formation_energy_with_fermi_level_in_mid_gap_eV": 2.93, "growth_for_these_energies": {"favours_the_defect": "most", "chemical_potentials_from_elements_at_0_K_eV": {"O": -5.28, "As": -0.91}, "in_equilibrium_with": ["elemental Ga", "solid AlAs from the Materials Project", "solid GaAs from the Materials Project", "solid Al₂O₃ from the Materials Project"]}, "unpaired_electrons": {"+1": 0, "-1": 0, "-2": 1}, "capture_of_a_carrier": {"charge_before": 0, "captures": "electron", "zero_phonon_line_eV": 1.14, "relaxation_energy_eV": 0.81, "mean_phonon_energy_meV": 18, "huang_rhys_factor": 44.2, "classical_barrier_to_nonradiative_capture_eV": 0.03, "emission_peak_if_radiative_eV": null, "emission_width_at_300_K_eV": null}}, "structure": {"cell": {"a": 5.672, "c": 11.349}, "sites": [["Ga", "4a", 0, 0, 0], ["Al", "4b", 0, 0, 0.5], ["As", "8d", 0.2501, 0.25, 0.125]], "relaxed_in": "r²SCAN", "starting_structure": "a calculated one from the Alexandria database"}, "ground_state": {"method": "r²SCAN", "program": "our DFT code", "energy_above_hull_meV_per_atom": 4, "magnetic_order": "none"}, "notes_on_the_results": {"notes": ["Charges from +1 to −3 were calculated, in a supercell of 48 atoms whose images lie 10.6 Å apart. There, at one mean-value k-point, away from Γ, VASP relaxed 19 defect structures with PBEsol, and then, with r²SCAN, the best at each charge that the defect held. A relaxation stops, often at its first step in the second functional, once it is predicted to gain under 4 meV more in the first or 8 meV in the second, and that gain is counted. One that runs out of steps may have up to 50 meV left. The size correction (after Kumagai and Oba) uses a static permittivity of 11.7.", "Aligned by the mean electrostatic potential, HSE06's valence-band top lies 0.20 eV below r²SCAN's, and its conduction-band bottom 0.09 eV above r²SCAN's, whose gap is 1.79 eV with the supercell's settings. Unless it is said below, a deep level stays put while those edges move, so its depth changes by that edge's shift.", "The level (+1/−1) takes more than one electron at once (negative U), and there the charge 0 lies 0.17 eV higher.", "At a charge of +1, it has 2 Al at 1.77 Å, where As had 2 Ga at 2.46 Å and 2 Al at 2.46 Å (of which 2 Ga are now 3.16 to 3.31 Å away), and lies 0.6 Å off the site. At a charge of −1, it has 2 Al at 1.75 Å, where As had 2 Ga at 2.46 Å and 2 Al at 2.46 Å (of which 2 Ga are now 2.76 to 2.95 Å away), and lies 1.0 Å off the site. At a charge of −2, with one unpaired electron and 51% of the atoms' spin on two Ga, it has 2 Al at 1.74 Å, where As had 2 Ga at 2.46 Å and 2 Al at 2.46 Å (of which 2 Ga are now 2.84 to 2.93 Å away), and lies 1.1 Å off the site.", "At a charge of −3 it or the atoms near it can rearrange, but the best such structure that was found misses being stable by 0.19 eV where it comes nearest: it has 2 Al at 1.70 to 1.73 Å, where As had 2 Ga at 2.46 Å and 2 Al at 2.46 Å (of which 2 Ga are now 2.92 to 2.98 Å away), and lies 1.4 Å off the site, and one Ga atom has moved 0.8 Å towards the defect's site.", "These energies put the crystal 4 meV per atom above its competing phases of other formulas, which is within the functional's error, so it is taken as level with them, which narrows the chemical potentials' range or fixes them.", "At a charge of 0 the defect can capture an electron from the conduction-band bottom, which frees 1.14 eV. The atoms then move, by 8.2 amu^½ Å in mass-weighted distance, and give 0.81 eV to phonons, so the emission peaks at 0.33 eV. Of that relaxation, 0.03 eV is the correction for the cell's size, mostly for the ions' polarisation beyond it. The motion and its forces are only those within the cell. By the forces that set off that motion, the phonons' mean energy is 18 meV, and so the Huang–Rhys factor is 44. That makes the band 0.29 eV wide at half its height in the cold, and 0.49 eV at 300 K. The two states' parabolas cross 0.03 eV up, which is the classical barrier to capture without light. Any error in HSE06's gap passes into these energies. This capture is at the level (0/−1), 0.94 eV above the valence-band top and 1.14 eV below the conduction-band bottom. That isn't among the levels above, since the state at a charge of 0 misses being stable by 0.17 eV where it comes nearest. In that state, with one unpaired electron and 44% of the atoms' spin on one Ga, it has 2 Al at 1.80 Å, where As had 2 Ga at 2.46 Å and 2 Al at 2.46 Å (of which 2 Ga are now 2.69 to 3.04 Å away), and lies 0.7 Å off the site. Stiff modes rule the phonons' mean energy, so the Huang–Rhys factor is a lower bound. By these energies so much of what the capture frees goes to phonons that it would hardly give light, so its peak and width are only for information. In our tests in GaN, this method's emission peaks were 0.15 to 0.9 eV too low.", "That near the conduction-band bottom, and at so high a charge, (−1/−2) may not lie in the gap at all, given the error of the correction for the cell's size.", "The size correction reaches 1.7 eV, so the energy at a charge of −3 is less sure. Only the nearest neighbours are listed, so longer bonds may be left out.", "Another form of this crystal is 1 meV per atom lower, so this one may be unstable to a distortion that this supercell can't hold."], "on_the_method": {"known_error": "Twenty donors' levels were 0.15 eV from measured ones on average, but the seven deeper than 0.1 eV were 0.4 off and the worst 1.4; formation energies were 0.5 eV off for Schottky and Frenkel pairs, nearly all in halides, and a like calculation of neutral oxygen vacancies was 0.8 eV off."}}, "run_times": {"this_property": ["Our DFT code, r²SCAN single point (8 atoms, 75 k-points): 6 s on 4 vCPUs (AMD EPYC).", "Our DFT code, HSE06 single point with band energies (8 atoms, 75 k-points, bands at 3 k-points): 44 s on 16 vCPUs (AMD EPYC).", "Our DFT code, r²SCAN single point with band energies (8 atoms, 5×5×5 k-mesh, bands at 4 k-points): 7 s on 4 vCPUs (AMD EPYC).", "Our DFT code, r²SCAN DFPT Γ-point phonons, permittivity and Born charges with their ground state (8 atoms, 75 k-points, 7×7×7 k-mesh for the density and further k-points of its own for the field's response): 45 s on 16 vCPUs (AMD EPYC).", "pydefect, finite-size charge corrections, 22 runs: 2 to 3 s each on 4 vCPUs (AMD EPYC), summing to 52 s.", "Its runs, timed or not, include those on the perfect crystal, and any on an element, but not those behind its hull of competing phases."]}}